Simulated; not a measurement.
{"formula": "Ag6CrSiO8", "space_group": "I4_1/amd", "property": "orbital make-up of the electronic states", "method": {"name": "r²SCAN, with Löwdin's projections of the states", "program": "our DFT code", "known_error": "In our tests on 61 crystals, our DFT code and VASP agreed within 0.05 eV on a centre and 1 point on a share nine times in ten, but another choice of orbitals often changes a share by 10 to 60% of itself, and typically moves a centre by 0.1 eV, or by 0.3 for an early metal's d and 0.7 for a metal's p."}, "notes": ["Our DFT code projects the states on free atoms' orbitals, made orthogonal by Löwdin's method, and our own script averages over energy, so counts and shares are approximate.", "A shell's centre is the mean energy of the middle 80% of its filled states, over all its element's atoms, and its marks are the means around their 10% and 90% points. Its count includes its share of the bonds, so a formally empty shell has one too.", "What a shell has below the lowest energy that is counted, as in the 2s bands of N, O and F, is left out, so its count can be short.", "Energies are from the Fermi level, and states are counted down to −12 eV. A shell may have gaps between its marks, so its centre is a mean and needn't be a level. Weight in a distant band can pull a mark far out, and the centre too.", "Densities of states are of both spins, and are converged to about 5%, except beside narrow peaks and in dips. Those at the Fermi level are averaged over about 0.1 eV, so beside a steep edge they take in its tail.", "The rest of the states lies in shells that aren't named, such as most elements' outer s, or in no orbital, as between the atoms. Most metals' empty p shells aren't projected on, so their neighbours' counts and shares take in part of that weight."], "caution": "The crystal's structure or ground state is in some doubt; see the notes after the results.", "values": {"filled_shells": {"Ag 4d": {"electrons_per_atom": 9.8, "centre_eV": -3.05, "lower_mark_eV": -4.8, "upper_mark_eV": -1.6}, "Cr 3d": {"electrons_per_atom": 4.0, "centre_eV": -5.39, "lower_mark_eV": -6.2, "upper_mark_eV": -2.6}, "Si 3p": {"electrons_per_atom": 0.9, "centre_eV": -5.71, "lower_mark_eV": -6.6, "upper_mark_eV": -2.5}, "O 2p": {"electrons_per_atom": 4.9, "centre_eV": -4.25, "lower_mark_eV": -6.3, "upper_mark_eV": -1.5}}, "states_at_the_fermi_level_per_eV_per_atom": 0.036, "mean_states_per_eV_per_atom_in_ranges_from_the_fermi_level": {"−1.5 to 0 eV": 0.37, "−0.3 to 0 eV": 0.11, "0 to 0.3 eV": 0.025, "0 to 1.5 eV": 0.16}, "shares_at_the_fermi_level_percent": {"Ag 4d": 40, "O 2p": 39, "Cr 3d": 2, "the rest": 19}, "states_at_the_fermi_level_per_eV_per_atom_of_its_element": {"Ag 4d": 0.038, "Cr 3d": 0.014, "Si 3p": 0.0, "O 2p": 0.029}}, "structure": {"origin_choice": 2, "cell": {"a": 6.952, "c": 18.215}, "sites": [["Ag", "8e", 0, 0.25, 0.1386], ["Ag", "16f", 0.2927, 0, 0], ["Cr", "4a", 0, 0.75, 0.125], ["Si", "4b", 0, 0.25, 0.375], ["O", "16h", 0, 0.0544, 0.9261], ["O", "16h", 0, 0.0562, 0.3234]], "relaxed_in": "r²SCAN", "starting_structure": "a calculated one from the Materials Project"}, "ground_state": {"method": "r²SCAN", "program": "our DFT code", "energy_above_hull_meV_per_atom": 0, "magnetic_order": "none"}, "notes_on_the_results": {"notes": ["Within 1.5 eV of the Fermi level the density of states, per eV and atom and averaged over about 0.1 eV, is highest (0.97) at the lower end of that range. Within 1.5 eV of the Fermi level it is lowest (0.023) at +0.10 eV.", "The remaining notes are on the crystal's structure and ground state.", "The ground state's bands, in r²SCAN, touch or overlap only slightly, and that functional can close a real gap."]}, "run_times": {"this_property": ["Our DFT code, r²SCAN single point with density of states (32 atoms, 6×6×6 k-mesh, 10×10×10 k-mesh for the density of states): 58 s on 16 vCPUs (AMD EPYC)."]}}